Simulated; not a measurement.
{"formula": "AlCr2Se4", "space_group": "Fd-3m", "property": "orbital make-up of the electronic states", "method": {"name": "r²SCAN, with Löwdin's projections of the states", "program": "our DFT code", "known_error": "In our tests on 61 crystals, our DFT code and VASP agreed within 0.05 eV on a centre and 1 point on a share nine times in ten, but another choice of orbitals often changes a share by 10 to 60% of itself, and typically moves a centre by 0.1 eV, or by 0.3 for an early metal's d and 0.7 for a metal's p."}, "notes": ["Our DFT code projects the states on free atoms' orbitals, made orthogonal by Löwdin's method, and our own script averages over energy, so counts and shares are approximate.", "A shell's centre is the mean energy of the middle 80% of its filled states, over all its element's atoms, and its marks are the means around their 10% and 90% points. Its count includes its share of the bonds, so a formally empty shell has one too.", "Energies are from the Fermi level, and states are counted down to −17 eV. A shell may have gaps between its marks, so its centre is a mean and needn't be a level. Weight in a distant band can pull a mark far out, and the centre too.", "Densities of states are of both spins, and are converged to about 5%, except beside narrow peaks and in dips. Those at the Fermi level are averaged over about 0.1 eV, so beside a steep edge they take in its tail.", "The rest of the states lies in shells that aren't named, such as most elements' outer s, or in no orbital, as between the atoms. Most metals' empty p shells aren't projected on, so their neighbours' counts and shares take in part of that weight.", "These states are calculated without spin–orbit coupling, which would split Se 4p.", "The remaining notes are on the crystal's structure and ground state.", "Without a U, r²SCAN can turn an insulating sulfide or selenide with moments into a metal, as r²SCAN did GaV₄S₈ in our tests, though most such metals had no gap in HSE06 either.", "r²SCAN can give a metal moments that are too large, or that the real one lacks, and can choose the wrong order."], "values": {"filled_shells": {"Al 3p": {"electrons_per_atom": 1.6, "centre_eV": null, "lower_mark_eV": null, "upper_mark_eV": -2.6}, "Cr 3d": {"electrons_per_atom": 4.7, "centre_eV": -2.89, "lower_mark_eV": -5.2, "upper_mark_eV": -1.4}, "Se 4p": {"electrons_per_atom": 4.7, "centre_eV": -4.11, "lower_mark_eV": -6.3, "upper_mark_eV": -2.2}}, "states_at_the_fermi_level_per_eV_per_atom": 0.35, "mean_states_per_eV_per_atom_in_ranges_from_the_fermi_level": {"−1.5 to 0 eV": 0.16, "−0.3 to 0 eV": 0.37, "0 to 0.3 eV": 0.4, "0 to 1.5 eV": 0.42}, "shares_at_the_fermi_level_percent": {"Cr 3d": 56, "Se 4p": 25, "Al 3p": 5, "the rest": 14}, "states_at_the_fermi_level_per_eV_per_atom_of_its_element": {"Al 3p": 0.12, "Cr 3d": 0.69, "Se 4p": 0.15}}, "structure": {"origin_choice": 2, "cell": {"a": 10.616}, "sites": [["Al", "8a", 0.125, 0.125, 0.125], ["Cr", "16d", 0.5, 0.5, 0.5], ["Se", "32e", 0.257, 0.257, 0.257]], "relaxed_in": "r²SCAN", "starting_structure": "a calculated one from the Alexandria database"}, "ground_state": {"method": "r²SCAN", "program": "our DFT code", "energy_above_hull_meV_per_atom": 32, "magnetic_order": "ferromagnetic"}, "notes_on_the_results": {"notes": ["Part of Al 3p lies far down, among the s bands, which pull its lower mark down to −14.4 eV, and can pull its centre too, which comes out at −7.43 eV, so neither is given as a value.", "Within 1.5 eV of the Fermi level the density of states, per eV and atom and averaged over about 0.1 eV, is highest (0.65) at −1.45 eV. It stays above half of that from −1.58 to −1.38 eV, which reaches beyond those 1.5 eV. Unaveraged, it is under 0.002, as in a gap or a very light band, from about −1.37 to −0.52 eV."]}, "run_times": {"this_property": ["Our DFT code, r²SCAN single point with density of states (14 atoms, 6×6×6 k-mesh, 11×11×11 k-mesh for the density of states, spin-polarised): 31 s on 16 vCPUs (AMD EPYC)."]}}